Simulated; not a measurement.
{"formula": "Sn3AsP2", "space_group": "I4/mmm", "property": "Bader charges", "method": {"name": "r²SCAN, with Bader's analysis of the density", "program": "our DFT code", "known_error": "In our tests on over 100 crystals, our DFT code's and VASP's mean charges of an element differed by 0.01 e in the median, and by about 0.3 e at most, in perchlorates, where our DFT code's match a calculation with all the electrons."}, "notes": ["Sites are numbered by element in the order of the structure's list, and are given only where an element's atoms differ by 0.05 e or more.", "A Bader charge is not an oxidation state: in a salt it's usually smaller, and in an alloy it also counts how the atoms share the space.", "Our own script averages the atoms' charges, and gives any maximum of the density on a bond between two like atoms of a non-metal or metalloid to those atoms.", "Electrons between the atoms, as in an electride, count as an atom's unless the density has a maximum there.", "The values leave out spin–orbit coupling."], "structure": {"cell": {"a": 3.97, "c": 16.899}, "sites": [["Sn", "2a", 0, 0, 0], ["Sn", "4e", 0, 0, 0.3296], ["As", "2b", 0, 0, 0.5], ["P", "4e", 0, 0, 0.167]], "relaxed_in": "r²SCAN", "starting_structure": "a calculated one from the Alexandria database"}, "values": {"mean_charges_e": {"Sn": 0.86, "As": -0.74, "P": -0.92}, "charges_of_unlike_sites_e": {"Sn1": 0.81, "Sn2": 0.88}, "mean_basin_volumes_Å3": {"Sn": 20.4, "As": 24.6, "P": 23.8}}, "ground_state": {"method": "r²SCAN", "program": "our DFT code", "energy_above_hull_meV_per_atom": 55, "magnetic_order": "none"}, "run_times": {"this_property": ["Our DFT code, r²SCAN single point with Bader charges (6 atoms, 675 k-points): 14 s on 4 vCPUs (AMD EPYC)."]}}